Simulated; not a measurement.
{"formula": "K3NaFeCl6", "space_group": "C2/c", "property": "infrared spectrum", "method": {"name": "r²SCAN+U+rVV10 (U = 2.5 eV on Fe), from the harmonic vibrations at Γ and the Born charges, with those charges from Berry phases, and with the electronic permittivity in HSE06", "program": "dft", "known_error": "In our tests of r²SCAN on 200 measured infrared and Raman lines of 41 crystals, half of the frequencies were within 1.6% and nine in ten within 7%, soft ones worst, but no intensity was compared with a measurement; none of those tests was on a magnet."}, "notes": ["In our tests HSE06's electronic permittivity was 5% below the measured one in MnO, and 7 to 25% below PBEsol+U's in four oxides.", "By symmetry, the optical modes are 14Ag + 16Bg, seen in Raman spectra alone; and 16Au + 17Bu, seen in infrared spectra alone.", "Only a few kinds of bond are examined in naming a mode's motion, so it may also stretch others.", "The lines are at their harmonic, transverse frequencies. Stability away from Γ wasn't calculated. Intensities are areas, averaged over directions and for a mole of the formula as it's written. A relative one has the largest as 100, and is null where symmetry forbids the line. Brackets give the direction of the field that is absorbed. Only the main shares of the kinetic energy are given.", "The remaining notes are on the crystal's structure and ground state.", "The crystal's structure is within 0.1 Å of space group R-3c.", "In our tests on five chlorides and bromides, the gap in r²SCAN with a U was up to 1.5 eV too narrow.", "r²SCAN+U+rVV10 can choose the wrong magnetic order, or give one to a crystal that really has none.", "With a U, an order of the d orbitals can distort a crystal far more than it really does."], "caution": "The crystal's structure or ground state is in some doubt; see the notes after the results.", "values": {"infrared_active_lines": 33, "strongest_line_cm-1": 191, "its_intensity_km_per_mol": 288, "total_intensity_km_per_mol": 1337, "highest_polar_longitudinal_frequency_cm-1": 266, "lines": [{"frequency_cm-1": 44, "symmetry": "Bg", "relative_intensity": null, "raman_active": true, "kinetic_energy": "Cl 58%, K 22%, Na 20%"}, {"frequency_cm-1": 62, "symmetry": "Ag", "relative_intensity": null, "raman_active": true, "kinetic_energy": "Cl 54%, Na 25%, K 20%"}, {"frequency_cm-1": 78, "symmetry": "Ag", "relative_intensity": null, "raman_active": true, "kinetic_energy": "K 46%, Cl 41%"}, {"frequency_cm-1": 81, "symmetry": "Au (∥ b)", "relative_intensity": 0, "raman_active": false, "kinetic_energy": "Cl 58%, Fe 35%", "motion": "shifts FeCl₆ groups"}, {"frequency_cm-1": 81, "symmetry": "Bu (⊥ b)", "relative_intensity": 0, "raman_active": false, "kinetic_energy": "Cl 59%, Fe 34%", "motion": "shifts FeCl₆ groups"}, {"frequency_cm-1": 82, "symmetry": "Ag", "relative_intensity": null, "raman_active": true, "kinetic_energy": "K 51%, Cl 49%"}, {"frequency_cm-1": 86, "symmetry": "Bg", "relative_intensity": null, "raman_active": true, "kinetic_energy": "Cl 80%, K 19%", "motion": "turns FeCl₆ groups"}, {"frequency_cm-1": 87, "symmetry": "Bu (⊥ b)", "relative_intensity": 2, "raman_active": false, "kinetic_energy": "Cl 48%, K 46%"}, {"frequency_cm-1": 89, "symmetry": "Au (∥ b)", "relative_intensity": 0, "raman_active": false, "kinetic_energy": "Cl 36%, K 34%, Fe 29%", "motion": "shifts FeCl₆ groups"}, {"frequency_cm-1": 93, "symmetry": "Au (∥ b)", "relative_intensity": 0, "raman_active": false, "kinetic_energy": "K 93%"}, {"frequency_cm-1": 94, "symmetry": "Bu (⊥ b)", "relative_intensity": 0, "raman_active": false, "kinetic_energy": "K 92%"}, {"frequency_cm-1": 95, "symmetry": "Bg", "relative_intensity": null, "raman_active": true, "kinetic_energy": "K 66%, Cl 32%"}, {"frequency_cm-1": 99, "symmetry": "Bg", "relative_intensity": null, "raman_active": true, "kinetic_energy": "Cl 66%, K 30%", "motion": "turns FeCl₆ groups"}, {"frequency_cm-1": 102, "symmetry": "Ag", "relative_intensity": null, "raman_active": true, "kinetic_energy": "K 78%, Cl 19%"}, {"frequency_cm-1": 106, "symmetry": "Bg", "relative_intensity": null, "raman_active": true, "kinetic_energy": "K 66%, Cl 28%"}, {"frequency_cm-1": 107, "symmetry": "Au (∥ b)", "relative_intensity": 0, "raman_active": false, "kinetic_energy": "Cl 79%, K 16%", "motion": "bends FeCl₆ groups"}, {"frequency_cm-1": 109, "symmetry": "Ag", "relative_intensity": null, "raman_active": true, "kinetic_energy": "K 53%, Cl 46%"}, {"frequency_cm-1": 109, "symmetry": "Bg", "relative_intensity": null, "raman_active": true, "kinetic_energy": "K 78%, Cl 19%"}, {"frequency_cm-1": 110, "symmetry": "Bu (⊥ b)", "relative_intensity": 6, "raman_active": false, "kinetic_energy": "K 59%, Cl 34%"}, {"frequency_cm-1": 110, "symmetry": "Ag", "relative_intensity": null, "raman_active": true, "kinetic_energy": "K 73%, Cl 26%"}, {"frequency_cm-1": 111, "symmetry": "Au (∥ b)", "relative_intensity": 11, "raman_active": false, "kinetic_energy": "K 61%, Cl 34%"}, {"frequency_cm-1": 114, "symmetry": "Ag", "relative_intensity": null, "raman_active": true, "kinetic_energy": "Cl 74%, K 25%", "motion": "turns FeCl₆ groups"}, {"frequency_cm-1": 115, "symmetry": "Bg", "relative_intensity": null, "raman_active": true, "kinetic_energy": "Cl 48%, K 43%"}, {"frequency_cm-1": 116, "symmetry": "Bu (⊥ b)", "relative_intensity": 5, "raman_active": false, "kinetic_energy": "Cl 46%, K 30%"}, {"frequency_cm-1": 118, "symmetry": "Au (∥ b)", "relative_intensity": 4, "raman_active": false, "kinetic_energy": "Na 48%, Cl 35%, Fe 15%"}, {"frequency_cm-1": 119, "symmetry": "Bu (⊥ b)", "relative_intensity": 8, "raman_active": false, "kinetic_energy": "Cl 35%, Na 29%, Fe 20%"}, {"frequency_cm-1": 125, "symmetry": "Bg", "relative_intensity": null, "raman_active": true, "kinetic_energy": "Cl 61%, K 36%"}, {"frequency_cm-1": 132, "symmetry": "Bu (⊥ b)", "relative_intensity": 6, "raman_active": false, "kinetic_energy": "K 64%, Cl 25%"}, {"frequency_cm-1": 134, "symmetry": "Bg", "relative_intensity": null, "raman_active": true, "kinetic_energy": "Cl 62%, K 38%"}, {"frequency_cm-1": 134, "symmetry": "Bu (⊥ b)", "relative_intensity": 29, "raman_active": false, "kinetic_energy": "Cl 52%, K 42%"}, {"frequency_cm-1": 134, "symmetry": "Au (∥ b)", "relative_intensity": 23, "raman_active": false, "kinetic_energy": "Cl 50%, K 43%"}, {"frequency_cm-1": 136, "symmetry": "Au (∥ b)", "relative_intensity": 9, "raman_active": false, "kinetic_energy": "Cl 50%, K 43%"}, {"frequency_cm-1": 140, "symmetry": "Ag", "relative_intensity": null, "raman_active": true, "kinetic_energy": "Cl 63%, Na 25%"}, {"frequency_cm-1": 142, "symmetry": "Bu (⊥ b)", "relative_intensity": 25, "raman_active": false, "kinetic_energy": "Cl 46%, K 35%"}, {"frequency_cm-1": 143, "symmetry": "Au (∥ b)", "relative_intensity": 19, "raman_active": false, "kinetic_energy": "Cl 50%, K 32%"}, {"frequency_cm-1": 151, "symmetry": "Bg", "relative_intensity": null, "raman_active": true, "kinetic_energy": "Cl 47%, Na 41%"}, {"frequency_cm-1": 154, "symmetry": "Ag", "relative_intensity": null, "raman_active": true, "kinetic_energy": "Cl 92%", "motion": "bends FeCl₆ groups"}, {"frequency_cm-1": 157, "symmetry": "Au (∥ b)", "relative_intensity": 2, "raman_active": false, "kinetic_energy": "Cl 56%, K 26%, Fe 18%", "motion": "bends FeCl₆ groups"}, {"frequency_cm-1": 157, "symmetry": "Bu (⊥ b)", "relative_intensity": 5, "raman_active": false, "kinetic_energy": "Cl 53%, K 25%, Fe 20%", "motion": "bends FeCl₆ groups"}, {"frequency_cm-1": 158, "symmetry": "Bg", "relative_intensity": null, "raman_active": true, "kinetic_energy": "Cl 92%", "motion": "bends FeCl₆ groups"}, {"frequency_cm-1": 164, "symmetry": "Au (∥ b)", "relative_intensity": 0, "raman_active": false, "kinetic_energy": "Cl 80%", "motion": "bends FeCl₆ groups"}, {"frequency_cm-1": 164, "symmetry": "Bu (⊥ b)", "relative_intensity": 0, "raman_active": false, "kinetic_energy": "Cl 83%, Fe 15%", "motion": "bends FeCl₆ groups"}, {"frequency_cm-1": 166, "symmetry": "Bg", "relative_intensity": null, "raman_active": true, "kinetic_energy": "K 56%, Cl 33%"}, {"frequency_cm-1": 169, "symmetry": "Ag", "relative_intensity": null, "raman_active": true, "kinetic_energy": "Cl 95%", "motion": "stretches Fe–Cl antisymmetrically"}, {"frequency_cm-1": 171, "symmetry": "Bu (⊥ b)", "relative_intensity": 0, "raman_active": false, "kinetic_energy": "Cl 59%, Na 20%, Fe 17%", "motion": "bends FeCl₆ groups"}, {"frequency_cm-1": 177, "symmetry": "Ag", "relative_intensity": null, "raman_active": true, "kinetic_energy": "Cl 76%, K 24%", "motion": "bends FeCl₆ groups"}, {"frequency_cm-1": 177, "symmetry": "Bu (⊥ b)", "relative_intensity": 71, "raman_active": false, "kinetic_energy": "Cl 48%, Na 30%"}, {"frequency_cm-1": 178, "symmetry": "Bg", "relative_intensity": null, "raman_active": true, "kinetic_energy": "Cl 75%, K 24%", "motion": "bends FeCl₆ groups"}, {"frequency_cm-1": 180, "symmetry": "Au (∥ b)", "relative_intensity": 27, "raman_active": false, "kinetic_energy": "Cl 59%, Na 27%", "motion": "bends FeCl₆ groups"}, {"frequency_cm-1": 181, "symmetry": "Ag", "relative_intensity": null, "raman_active": true, "kinetic_energy": "Cl 97%", "motion": "bends FeCl₆ groups"}, {"frequency_cm-1": 191, "symmetry": "Bu (⊥ b)", "relative_intensity": 100, "raman_active": false, "kinetic_energy": "Cl 47%, Na 28%, Fe 17%"}, {"frequency_cm-1": 191, "symmetry": "Au (∥ b)", "relative_intensity": 0, "raman_active": false, "kinetic_energy": "Cl 68%, Fe 30%", "motion": "bends FeCl₆ groups"}, {"frequency_cm-1": 195, "symmetry": "Bg", "relative_intensity": null, "raman_active": true, "kinetic_energy": "Cl 71%, Na 26%", "motion": "stretches Fe–Cl antisymmetrically"}, {"frequency_cm-1": 196, "symmetry": "Ag", "relative_intensity": null, "raman_active": true, "kinetic_energy": "Cl 69%, Na 26%", "motion": "stretches Fe–Cl antisymmetrically"}, {"frequency_cm-1": 202, "symmetry": "Au (∥ b)", "relative_intensity": 14, "raman_active": false, "kinetic_energy": "Cl 63%, Fe 36%", "motion": "stretches Fe–Cl antisymmetrically"}, {"frequency_cm-1": 216, "symmetry": "Bu (⊥ b)", "relative_intensity": 2, "raman_active": false, "kinetic_energy": "Cl 55%, Fe 44%", "motion": "stretches Fe–Cl antisymmetrically"}, {"frequency_cm-1": 218, "symmetry": "Bu (⊥ b)", "relative_intensity": 52, "raman_active": false, "kinetic_energy": "Cl 55%, Fe 30%", "motion": "stretches Fe–Cl antisymmetrically"}, {"frequency_cm-1": 219, "symmetry": "Bg", "relative_intensity": null, "raman_active": true, "kinetic_energy": "Na 70%, Cl 29%"}, {"frequency_cm-1": 224, "symmetry": "Au (∥ b)", "relative_intensity": 16, "raman_active": false, "kinetic_energy": "Cl 64%, Fe 34%", "motion": "stretches Fe–Cl antisymmetrically"}, {"frequency_cm-1": 233, "symmetry": "Au (∥ b)", "relative_intensity": 23, "raman_active": false, "kinetic_energy": "Cl 58%, Fe 38%", "motion": "stretches Fe–Cl antisymmetrically"}, {"frequency_cm-1": 233, "symmetry": "Bu (⊥ b)", "relative_intensity": 4, "raman_active": false, "kinetic_energy": "Cl 43%, Na 32%, Fe 24%", "motion": "stretches Fe–Cl antisymmetrically"}, {"frequency_cm-1": 242, "symmetry": "Bg", "relative_intensity": null, "raman_active": true, "kinetic_energy": "Cl 98%", "motion": "stretches Fe–Cl symmetrically"}, {"frequency_cm-1": 245, "symmetry": "Ag", "relative_intensity": null, "raman_active": true, "kinetic_energy": "Cl 99%", "motion": "stretches Fe–Cl symmetrically"}]}, "structure": {"cell": {"a": 11.337, "b": 11.904, "c": 8.281, "beta": 93.09}, "sites": [["K", "4e", 0, 0.1283, 0.25], ["K", "8f", 0.1914, 0.4383, 0.3727], ["Na", "4e", 0, 0.7489, 0.25], ["Fe", "4c", 0.25, 0.25, 0], ["Cl", "8f", 0.0661, 0.3555, 0.0464], ["Cl", "8f", 0.1263, 0.083, 0.9188], ["Cl", "8f", 0.2314, 0.314, 0.7084]], "relaxed_in": "r²SCAN+U+rVV10 (U = 2.5 eV on Fe)", "starting_structure": "a measured one from the Crystallography Open Database"}, "ground_state": {"method": "r²SCAN+U+rVV10", "program": "dft", "energy_above_hull_meV_per_atom": 0, "magnetic_order": "antiferromagnetic", "kind_of_order_is_decided_in_this_method": false}, "notes_on_the_results": {"notes": ["The Born charges, as means over directions and each element's atoms, are 1.18 for K, 1.05 for Na, 2.08 for Fe and −1.11 for Cl. A line's dipole needn't follow from the mean Born charges, since their principal values run from −1.52 to −0.89 for Cl.", "The remaining notes are on the crystal's structure and ground state.", "The crystal's relaxation began in space group R-3c with 22 atoms in the primitive cell, and didn't keep that symmetry.", "The magnetic order is undecided, since the lowest states are too close to rank with confidence.", "The gap depends on the order: in r²SCAN+U+rVV10 and on the same k-points, another state, with a net moment of 4.0 μB per formula unit, has a gap that is 0.09 eV narrower."]}, "run_times": {"this_property": ["r²SCAN+U+rVV10 finite-difference Γ-point phonons with their ground state (22 atoms, 16 k-points, spin-polarised): 27 min on 16 vCPUs (AMD EPYC).", "r²SCAN+U+rVV10 single point with Berry-phase polarisation, 36 runs (22 atoms, 3×3×3 k-mesh, spin-polarised): 28 to 85 s each on 16 vCPUs, summing to 31 min.", "HSE06 single point (22 atoms, 9 k-points, spin-polarised): 15 min on 16 vCPUs (AMD EPYC).", "HSE06 DFPT permittivity and Born charges with their ground state (22 atoms, 9 k-points, further k-points of its own for the field's response, spin-polarised): 6.7 min on 32 vCPUs (AMD EPYC).", "Together these used 23 vCPU-hours."]}}